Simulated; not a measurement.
{"formula": "Fe2Ni3", "space_group": "Fdd2", "property": "magnetocrystalline anisotropy and orbital moments", "method": {"name": "r²SCAN with spin–orbit coupling, in the projected form, by second variation, summed by tetrahedra, without the spins' canting", "program": "dft", "known_error": "On 20 ferromagnetic metals in our tests, given their measured structures and orders, it had the measured easy direction for 16 and the anisotropy constant within a factor of two for 10, but another order can reverse its sign. r²SCAN has no unique form for spins that can tilt. On 60 random magnets with small cells, in the DFT code but with smearing, older PAW data and coarser k-meshes, the spin–orbit part in its multicollinear form, which we trust less, differed from the projected form's by a median of 21%, and had the other sign for 6."}, "notes": ["The anisotropy field is 2K/M, the magnetic hardness is √(K/μ₀M²), and the bound on the energy product is for a coercivity as large as that field.", "The anisotropy is for 0 K, and includes the dipolar energy. We haven't tested the orbital moments against measurements.", "An element's sites are numbered as they come in the structure.", "The remaining notes are on the crystal's structure and ground state.", "r²SCAN puts the magnetic metals Cr, Fe and Co too low in energy beside many of their compounds, so one that has been made can seem unstable, most of all where that element is among its competing phases.", "r²SCAN can give a metal moments that are too large, or that the real one lacks, and can choose the wrong order."], "structure": {"cell": {"a": 8.454, "b": 11.992, "c": 4.428}, "sites": [["Fe", "16b", 0.0291, 0.1983, 0], ["Ni", "8a", 0, 0, 0.0578], ["Ni", "16b", 0.0457, 0.1013, 0.5313]], "relaxed_in": "r²SCAN", "starting_structure": "a calculated one from the Alexandria database"}, "values": {"anisotropy_constant_MJ_per_m3": 0.18, "anisotropy_energy_meV_per_magnetic_atom": 0.013, "easy_axis": "a", "hard_axis": "c", "direction_is_clear_of_the_k_point_error": true, "anisotropy_field_T": 0.26, "magnetic_hardness_parameter": 0.28, "bound_on_the_energy_product_kJ_per_m3": 304, "spin_magnetisation_T": 1.71, "orbital_moments_μB": {"spins along a": {"Fe": 0.058, "Ni1": 0.041, "Ni2": 0.054}, "spins along b": {"Fe": 0.053, "Ni1": 0.049, "Ni2": 0.049}}}, "measured": ["Measured on Fe0.4Ni0.6 (alloy, Fm-3m): saturation moment per atom 1.5 μB (magnetisation).", "Measured on Fe0.4Ni0.6 (alloy, Fm-3m): saturation moment per atom 1.45 μB."], "ground_state": {"method": "r²SCAN", "program": "dft", "energy_above_hull_meV_per_atom": 95, "magnetic_order": "ferromagnetic"}, "notes_on_the_results": {"notes": ["Spin–orbit coupling is added to the collinear state by second variation. In r²SCAN the spin moments within atomic spheres are Fe 3.08, Ni1 0.82, Ni2 0.84 μB. The magnetic atoms are taken to be those of Fe, Ni1 and Ni2.", "The easiest direction is a. Spins along b cost 0.0126 meV per magnetic atom more, and along c, the hardest, 0.0368. The barrier between the first two is K = 0.180 MJ/m³, to within about 0.047 from the k-points and how they are summed.", "In meV per magnetic atom, the energy along b less that along a is made of +0.0162 from spin–orbit coupling in second variation with smearing, −0.0008 from removing the smearing and −0.0028 from the dipolar fields between the atoms (without a sample's shape). Half the change in each element's spin–orbit energy is Fe +0.0242, Ni −0.0084. That splits what two elements cause together equally between them, and would add up to the first part if second order were exact.", "Orbital moments are means over a site's atoms, projected on orthogonalised (Löwdin) atomic orbitals, in second variation, and positive where parallel to the atom's spin.", "The dipolar part is summed over the spin density of the run without spin–orbit coupling. It leaves out each atom's field on itself, taking an atom to be all the points that lie nearest to it.", "In its projected form, r²SCAN sees the spin density only along the direction that is being tested, so a tilt of the spins away from that direction has no exchange field. Symmetry lets the spins cant when they lie along some of these directions. The projected form leaves out the energy of that canting, which can exceed the whole anisotropy, and reverse its sign.", "The finest k-mesh has 3,000 points. The directions' energies are summed on it by tetrahedra, which have no smearing but converge more slowly with the k-mesh. The density, the spin and orbital moments and the elements' shares have a Gaussian smearing of 0.1 eV. The PAW data and the cutoff, of 561 eV, are the defaults of the DFT code.", "The remaining notes are on the crystal's structure and ground state.", "Another structure of this formula, one from Alexandria in space group C2/m, lies 54 meV per atom below the crystal."]}, "run_times": {"this_property": ["r²SCAN single point (10 atoms, 375 k-points, spin-polarised): 52 s on 8 vCPUs (Intel Xeon).", "NumPy and SciPy, dipolar sum over the spin density: 5 s on 8 vCPUs (Intel Xeon).", "r²SCAN single point with force-theorem magnetic anisotropy, continued from the converged state (10 atoms, 375 k-points, 3,000-point k-mesh for the non-self-consistent bands, spin-polarised): 7.3 min on 8 vCPUs (Intel Xeon).", "Together these used 66 vCPU-minutes."]}}